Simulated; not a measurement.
{"formula": "Ba2CaIn2O6", "space_group": "I4/mmm", "property": "Bader charges", "method": {"name": "r²SCAN, with Bader's analysis of the density", "program": "our DFT code", "known_error": "In our tests on over 100 crystals, our DFT code's and VASP's mean charges of an element differed by 0.01 e in the median, and by about 0.3 e at most, in perchlorates, where our DFT code's match a calculation with all the electrons."}, "notes": ["A Bader charge is not an oxidation state: in a salt it's usually smaller, and in an alloy it also counts how the atoms share the space.", "Our own script averages the atoms' charges, and gives any maximum of the density on a bond between two like atoms of a non-metal or metalloid to those atoms.", "The remaining notes are on the crystal's structure and ground state.", "The gap of an oxide of Zn, Cd, In or tetravalent Sn in r²SCAN is often half the real one."], "values": {"mean_charges_e": {"Ba": 1.53, "Ca": 1.62, "In": 1.85, "O": -1.4}, "mean_basin_volumes_Å3": {"Ba": 24.0, "Ca": 12.0, "In": 12.6, "O": 15.1}}, "structure": {"cell": {"a": 4.124, "c": 20.668}, "sites": [["Ba", "4e", 0, 0, 0.1803], ["Ca", "2a", 0, 0, 0], ["In", "4e", 0, 0, 0.4074], ["O", "4e", 0, 0, 0.3054], ["O", "8g", 0, 0.5, 0.0725]], "relaxed_in": "r²SCAN", "starting_structure": "a calculated one from the Open Quantum Materials Database"}, "ground_state": {"method": "r²SCAN", "program": "our DFT code", "energy_above_hull_meV_per_atom": 35, "magnetic_order": "none"}, "run_times": {"this_property": ["Our DFT code, r²SCAN single point with Bader charges (11 atoms, 243 k-points): 11 s on 4 vCPUs (AMD EPYC)."]}}